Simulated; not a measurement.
{"formula": "Ca2MnVO6", "space_group": "P2_1/m", "property": "band gap and magnetic moments under pressure", "method": {"name": "r²SCAN+U (U = 1.7 eV on Mn and 1 eV on V), from cells of slightly less and more volume with the shape and atoms relaxed, at 0 K", "program": "dft", "known_error": "In our tests of r²SCAN on nine mostly stiff crystals without moments, the gap's dE/d ln V was on average 1.0 eV from the measured one and its dE/dP 7 meV per GPa, though a soft crystal's error per GPa can be many times that, and those tests say nothing of a magnet's slopes."}, "notes": ["The remaining notes are on the crystal's structure and ground state.", "In our tests on oxides, the gap in r²SCAN with a U missed measured ones by 0.5 eV on average, and was about as often too wide as too narrow.", "r²SCAN+U can choose the wrong magnetic order, or give one to a crystal that really has none."], "values": {"gap_slope_with_pressure_meV_per_GPa": -36.0, "gap_slope_with_log_volume_eV": 5.8, "least_direct_gap_slope_with_log_volume_eV": 5.97, "log_moment_slope_with_log_volume": 0.37, "hydrostatic_bulk_modulus_GPa": 161}, "structure": {"cell": {"a": 5.352, "b": 7.405, "c": 5.499, "beta": 93.03}, "sites": [["Ca", "2e", 0.0052, 0.25, 0.4448], ["Ca", "2e", 0.4903, 0.25, 0.9519], ["Mn", "2a", 0, 0, 0], ["V", "2d", 0.5, 0, 0.5], ["O", "2e", 0.5794, 0.25, 0.5197], ["O", "2e", 0.9226, 0.25, 0.0143], ["O", "4f", 0.2293, 0.0395, 0.6846], ["O", "4f", 0.2985, 0.041, 0.2118]], "relaxed_in": "r²SCAN+U (U = 1.7 eV on Mn and 1 eV on V)", "starting_structure": "a guess, made by putting other elements into a known structure and scaling its cell"}, "ground_state": {"method": "r²SCAN+U", "program": "dft", "energy_above_hull_meV_per_atom": 65, "band_gap_eV": 0.9, "magnetic_order": "antiferromagnetic"}, "notes_on_the_results": {"notes": ["With 2% less and more volume (steps of 0.02 in ln V), and the shape and atoms relaxed, in the same magnetic order, the pressure changes by +3.38 and −3.06 GPa, which is a bulk modulus of 161 GPa. Each 1% of volume changes a by 0.33%, b by 0.26% and c by 0.42%, and the angles too.", "The r²SCAN+U gap changes by −119 meV when squeezed and by +113 meV when stretched, so dE/d ln V is 5.80 eV and dE/dP is −36.0 meV per GPa.", "The least direct gap changes by −122 meV when squeezed and by +117 meV when stretched, so its dE/d ln V is 5.97 eV and its dE/dP is −37.1 meV per GPa.", "The integral of the spin density's size, which is 0.40 μB per atom, changes by −0.75% when squeezed and by +0.73% when stretched, so d ln m/d ln V is 0.37."]}, "run_times": {"this_property": ["r²SCAN+U relaxation in a fixed cell, 7 runs (40 atoms, 105 k-points, spin-polarised): from 61 s (1 step) to 2.0 min (4 steps) on 16 vCPUs (AMD EPYC), summing to 10 min.", "r²SCAN+U single point with band energies, 3 runs (40 atoms, 105 k-points, spin-polarised): from 56 s (bands at 36 k-points) to 64 s (bands at 29 k-points) on 16 vCPUs (AMD EPYC), summing to 3.0 min.", "Together these used 3.5 vCPU-hours."]}}